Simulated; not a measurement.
{"formula": "RbMnZrS3", "space_group": "Cmcm", "property": "electric field gradients and quadrupole couplings", "method": {"name": "r²SCAN", "program": "dft", "known_error": "In our tests on 74 crystals, none a known magnet or with a U, 83 quadrupole couplings lay typically 10% from the measured ones, but small ones can be far off, and in four salts with nearly degenerate d orbitals Fe's Mössbauer splittings were mostly 1.6 to 3 times too large."}, "notes": ["The gradients are for atoms at rest. Vzz is the tensor's principal value of largest size. A coupling is the size of eQVzz/h, for the isotope's tabulated quadrupole moment Q (Stone, IAEA, INDC(NDS)-0833, 2021). A site's number counts its element's sites in the structure's order.", "The gradients are those of the magnetic state, whose order, uneven filling of the orbitals or slight distortion can give a site a gradient or an asymmetry that the structure's symmetry forbids. Where it makes a site's atoms differ, the largest is given. An NQR line leaves out the hyperfine field of that order, which would split it.", "The remaining notes are on the crystal's structure and ground state.", "Without a U, r²SCAN can turn an insulating sulfide or selenide with moments into a metal, as r²SCAN did GaV₄S₈ in our tests, though most such metals had no gap in HSE06 either.", "r²SCAN can give a metal moments that are too large, or that the real one lacks, and can choose the wrong order."], "caution": "Some of these results are doubtful; see the notes after them.", "structure": {"cell": {"a": 3.839, "b": 14.856, "c": 9.986}, "sites": [["Rb", "4c", 0, 0.261, 0.25], ["Mn", "4c", 0, 0.538, 0.25], ["Zr", "4a", 0, 0, 0], ["S", "4c", 0, 0.9438, 0.25], ["S", "8f", 0, 0.3826, 0.5493]], "relaxed_in": "r²SCAN", "starting_structure": "a calculated one from the Alexandria database"}, "values": {"sites": {"Rb": {"Vzz_1e21_V_per_m2": 3.95, "asymmetry": 0.34, "isotope": "87Rb", "quadrupole_coupling_size_MHz": 12.7, "highest_NQR_line_MHz": 6.49}, "Mn": {"Vzz_1e21_V_per_m2": -3.98, "asymmetry": 0.12, "Vzz_axis": "along c", "isotope": "55Mn", "quadrupole_coupling_size_MHz": 31.7, "highest_NQR_line_MHz": 9.49}, "Zr": {"Vzz_1e21_V_per_m2": 2.37, "asymmetry": 0.45, "isotope": "91Zr", "quadrupole_coupling_size_MHz": 10.1, "highest_NQR_line_MHz": 2.92}, "S1": {"Vzz_1e21_V_per_m2": -0.77, "asymmetry": 0.4, "isotope": "33S", "quadrupole_coupling_size_MHz": 1.3, "highest_NQR_line_MHz": 0.665}, "S2": {"Vzz_1e21_V_per_m2": -0.66, "asymmetry": 0.04, "isotope": "33S", "quadrupole_coupling_size_MHz": 1.11, "highest_NQR_line_MHz": 0.557}}}, "ground_state": {"method": "r²SCAN", "program": "dft", "energy_above_hull_meV_per_atom": 16, "magnetic_order": "ferrimagnetic", "kind_of_order_is_decided_in_this_method": false}, "notes_on_the_results": {"notes": ["By Löwdin's projections, Mn's d orbitals hold 5.56 electrons, and dxy + dx²−y² − (dxz + dyz)/2 − dz² is −0.11, with z along the axis of Vzz. These counts move charge from anions to cations, so they compare only between sites with like neighbours, and to about 0.03 electron. A positive imbalance makes Vzz more positive, but uneven p orbitals, which aren't counted, often outweigh it.", "At Rb, Zr, S1 and S2, a coarser mesh of k-points may change the gradient by up to a quarter, or by 0.04 × 10²¹ V/m² where it is small.", "The remaining notes are on the crystal's structure and ground state.", "The magnetic order is undecided, since the lowest states are too close to rank with confidence."]}, "run_times": {"this_property": ["r²SCAN single point with electric field gradients, 2 runs (12 atoms, spin-polarised): 54 s (320 k-points) and 63 s (800 k-points) on 16 vCPUs (Intel Xeon).", "r²SCAN single point (12 atoms, 320 k-points, spin-polarised): 41 s on 16 vCPUs (Intel Xeon).", "Together these used 42 vCPU-minutes."]}}